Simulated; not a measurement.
{"formula": "Bi2CrO6", "space_group": "Aea2", "property": "refractive index and optical absorption", "method": {"name": "r²SCAN by independent particles, moved to HSE06's gap, without excitons, local fields, phonons or spin–orbit coupling", "program": "dft", "known_error": "In our tests on 54 crystals with direct gaps over 1.2 eV, it missed the refractive index measured below the gap by 3% on average, while Abbe numbers were about a quarter too high, and absorption near the edge was often only half the measured."}, "notes": ["If p, d or f levels of Bi form a band edge, spin–orbit coupling mixes them, which can brighten a weak or forbidden transition, though not one that parity forbids, and can shrink the spread between polarisations.", "The chromate ion also absorbs light below this gap, by an excitation within the ion, so the gap is no edge of absorption. The onsets and the Abbe number are then too high, and the index too low.", "The onsets share the error of HSE06's gap. We have no test on chromates, and in our tests on 35 oxides of other early transition metals with wide gaps, HSE06 lay 1.0 eV above the measured edge of absorption on average.", "Coordinates of k are in the reciprocal axes of the conventional cell.", "The remaining notes are on the crystal's structure and ground state.", "The gap in r²SCAN is typically 20 to 30% too narrow, by our tests."], "caution": "Some of these results are doubtful; see the notes after them.", "structure": {"cell": {"a": 5.766, "b": 15.079, "c": 5.73}, "sites": [["Bi", "8b", 0.0161, 0.1693, 0], ["Cr", "4a", 0, 0, 0.5092], ["O", "8b", 0.1426, 0.0769, 0.6622], ["O", "8b", 0.1708, 0.4399, 0.8475], ["O", "8b", 0.2296, 0.248, 0.2776]], "relaxed_in": "r²SCAN", "starting_structure": "a guess, made by putting other elements into another crystal's structure, and relaxing or resizing it with learned potentials"}, "values": {"refractive_index_at_long_wavelengths": 2.53, "electronic_permittivity": 6.4, "refractive_index_at_589_nm": 2.76, "refractive_index_at_589_nm_by_polarisation": {"along a": 2.68, "along b": 2.9, "along c": 2.69}, "birefringence_at_long_wavelengths": 0.111, "birefringence_at_589_nm": 0.217, "abbe_number": null, "onset_of_direct_absorption_at_1_per_μm_eV": 2.72, "onset_above_band_gap_eV": 0.14, "onset_of_direct_absorption_at_10_per_μm_eV": 2.92, "direct_absorption_at_589_nm_per_μm": 0, "efficiency_of_an_ideal_solar_cell_0.5_μm_thick_by_direct_absorption_percent": 7.8}, "ground_state": {"method": "r²SCAN", "program": "dft", "energy_above_hull_meV_per_atom": 24, "magnetic_order": "none"}, "notes_on_the_results": {"notes": ["Every transition is moved up by 0.77 eV, which makes the least direct gap 2.72 eV, as in HSE06. The band gap in HSE06 is 2.58 eV, and without phonons nothing is absorbed between the two.", "The transition across r²SCAN's least direct gap, at a point near k = (0, 1, 0.41), is weak: its Kane energy 2|p|²/m is 0.51 eV, as a mean over polarisations (0.00 along a, 1.5 along b and 0.00 along c). No transition at that point up to 3.0 eV higher has a mean Kane energy of 1 eV.", "Some polarisation reaches 1 per μm at 2.72 eV, and at 2.98 eV all of them do, a spread of 0.25 eV. By axis, it is first reached at 2.98 eV along a, 2.72 eV along b and 2.84 eV along c.", "Up to 10 eV, the mean ε₂, smoothed, has peaks of 6.1 at 3.2 eV, 5.5 at 4.5 eV and 8.4 at 6.8 eV.", "The mean index rises by 0.2829 from 656 to 486 nm, for an Abbe number of 6.2, which doesn't count, since the crystal absorbs at or near those wavelengths.", "Sunlight (AM1.5G) offers 5.3 mA/cm² above the band gap of 2.58 eV, of which a film 500 nm thick on a mirror, with no reflection at its front, absorbs 3.7 by direct transitions. With only the radiative loss of a perfect absorber with that gap, a film's efficiency would be 7.8%.", "Spin–orbit coupling, which is left out, narrows the least direct gap by 0.09 eV, and may move the onsets by as much."]}, "run_times": {"this_property": ["HSE06 single point with band energies (18 atoms, 36 k-points, bands at 7 k-points): 54 s on 16 vCPUs (AMD EPYC).", "r²SCAN single point with independent-particle optics, 2 runs (18 atoms, 72 k-points): 36 s (1 k-point for the optics, 36 empty bands) and 7.2 min (64 empty bands) on 4 vCPUs (AMD EPYC).", "Together these used 45 vCPU-minutes."]}}